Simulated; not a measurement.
{"formula": "Sr3MgIr2O9", "space_group": "P-3m1", "property": "magnetic ground state among collinear orders", "method": {"name": "r²SCAN", "program": "The DFT code, and the DFT code for spin–orbit coupling, in r²SCAN's locally collinear form", "known_error": "On oxides and halides that come out as metals without a U in our tests, it told rightly whether a magnet has a net moment or is an antiferromagnet in 25 of 44, and gave moments to 32 of 38 that have no magnetic order. Its competing phases and elements may have used one too. Put on one zero, their energies agreed within 0.13 meV per atom in nine of ten, but about one magnetic run in fifty ended in another state."}, "notes": ["The moments are spins alone, and a site's is that within a sphere whose radius is about 0.4 of its atom's shortest bond. That holds only a third to three quarters of a 4d or 5d ion's spin.", "A label such as O1 counts that element's sites, in the structure's order.", "The values with spin–orbit coupling rest on a further run, with no atom moved and the spins started along c. All the others leave it out.", "Without a U, r²SCAN can turn an insulating oxide or halide with moments into a metal.", "The magnetic orders were compared without spin–orbit coupling, which is strong on Ir, and can change which is lowest.", "r²SCAN can give a metal moments that are too large, or that the real one lacks, and can choose the wrong order."], "caution": "Some of these results are doubtful; see the notes after them.", "structure": {"cell": {"a": 5.58, "c": 6.843}, "sites": [["Sr", "1a", 0, 0, 0], ["Sr", "2d", "1/3", "2/3", 0.3445], ["Mg", "1b", 0, 0, 0.5], ["Ir", "2d", "1/3", "2/3", 0.8324], ["O", "3e", 0.5, 0, 0], ["O", "6i", 0.1708, 0.8292, 0.6721]], "relaxed_in": "r²SCAN", "starting_structure": "a calculated one from the Alexandria database"}, "values": {"magnetic_order": "antiferromagnetic", "kind_of_order_is_decided_in_this_method": true, "net_moment_μB_per_formula_unit": 0.0, "site_moments_μB": {"Ir": [0.79, -0.79], "O1": [0.2, -0.2], "O2": [0.12, -0.12]}, "with_spin_orbit": {"sizes_of_spin_moments_μB": {"Ir": 0.72, "O": {"from": 0.11, "to": 0.18}}}, "without_it_on_the_same_k_points": {"sizes_of_spin_moments_μB": {"Ir": 0.8, "O": {"from": 0.12, "to": 0.2}}}, "list_of_orders": [{"order": "the ground state's order (spins opposed in none of the Ir–Ir pairs at 3.95 Å and 1/3 at 5.58 Å)", "energy_meV_per_magnetic_atom": -5.5}, {"order": "parallel spins", "energy_meV_per_magnetic_atom": 0}, {"order": "spins opposed in 1/6 of the Ir–Ir pairs at 3.95 Å and 1/3 at 5.58 Å", "energy_meV_per_magnetic_atom": 21}, {"order": "spins opposed in 1/3 of the Ir–Ir pairs at 3.95 Å and 5/9 at 5.58 Å", "energy_meV_per_magnetic_atom": 67}, {"order": "spins opposed in all of the Ir–Ir pairs at 3.95 Å and none at 5.58 Å (0.6 μB on Ir)", "energy_meV_per_magnetic_atom": 164}]}, "ground_state": {"method": "r²SCAN", "program": "The DFT code, and the DFT code for spin–orbit coupling, in r²SCAN's locally collinear form", "energy_above_hull_meV_per_atom": 11}, "notes_on_the_results": {"notes": ["By their coarse meshes of k-points, the list's energies can be several meV off.", "Spins are parallel out to 3.95 Å, and opposed in 1/3 of the Ir–Ir pairs at 5.58 Å and in 2/5 at 6.84 Å. The spins form (001) layers 2.3 to 4.5 Å apart, two up and two down. The pairs that O bridges at over 140° are Ir–O–Ir at 3.95 Å (180°), all parallel.", "This is the lowest state found from ten collinear starts. The list's distances and energies, per Ir, are from rougher runs with fewer k-points, on the structure relaxed from parallel spins. With the full k-points, and relaxed only where that promised a gain, this state lies 10.4 meV per Ir below parallel spins. Relaxing this order promised next to no gain, so its structure is the one to which the parallel start relaxed. The list leaves out further states, from +69 up.", "The Ir ions lie on a symmetry axis and, by a rough count from the net moment, may have their d level partly filled, and no run started from a Jahn–Teller distortion that alternates from ion to ion. So r²SCAN could have missed a gap that needs such a distortion, or an order of the orbitals or charges.", "Spin–orbit coupling takes the ground state's density of states at the Fermi level from 0.16 to 0.20 per eV per atom.", "By the formula's charges, its Ir has four 5d electrons, and in an octahedron spin–orbit coupling usually leaves such an ion with no moment (J = 0). So the real crystal may well have no moments on Ir, and no order of them. In our tests K₂OsBr₆ and Ba₂YIrO₆ kept their moments even with the coupling, though both are really non-magnetic (Warzanowski et al., doi:10.1103/PhysRevB.108.125120, 2023; and Hammerath et al., arXiv:1707.06027, 2017).", "With spin–orbit coupling, Ir's spin density can point many ways within each atom, and r²SCAN has no unique form for that. The run with it takes the locally collinear form, which follows the spin's direction at each point. The gap and Ir's spin can depend strongly on that choice, and on the code. The projected form, which is the DFT code's default and takes only the spin along one axis, tends to give narrower gaps, and the multicollinear form wider ones. None is known to be the most accurate.", "The integral of the spin density's size, whatever its direction, is 3.56 μB per formula unit with the coupling and 3.92 without it."]}}